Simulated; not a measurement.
{"formula": "GdAlO3", "space_group": "Pnma", "property": "the electronic and static permittivities, Born charges and optical vibrations at Γ", "method": {"name": "the dielectric response, starting from the crystal as relaxed in PBEsol", "program": "our DFT code", "run_in": "PBEsol", "as_run": ["Our DFT code calculated the response to a field and the vibrations at Γ by perturbation theory in PBEsol, for the relaxed crystal, in its magnetic order."], "by_quantity": ["birefringence: PBEsol, of the electrons alone, at long wavelengths; in size", "refractive index: PBEsol, of the electrons alone, at long wavelengths"], "in_general": "Perturbation theory gives the electronic permittivity and, except in most magnets, the Born charges. Where it can't take the ground state's functional, another stands in. Harmonic vibrations give the ions' part. Against measurements, r²SCAN's electronic permittivity was typically 5% off (HSE06's 2%), at worst 31% high or 66% low, and the top frequency 3%. Across 120 crystals, r²SCAN's static permittivity was typically 4% off below 20, and 21% above. Our DFT code gives the electrons' response and force constants. A repeat uses VASP. Our own scripts take slopes where runs give only forces or Berry phases, impose symmetry and sum rules, find the modes, and apply Gonze and Lee's formulas."}, "notes": ["Our DFT code calculated the response to a field and the vibrations at Γ by perturbation theory in PBEsol, for the relaxed crystal, in its magnetic order."], "values": {"electronic_permittivity": 4.57, "static_permittivity": 19.9, "refractive_index": 2.138, "birefringence": 0.034, "lowest_optical_vibration_at_Γ_in_cm⁻¹": 95, "highest_vibration_at_Γ_without_the_longitudinal_shift_in_cm⁻¹": 723, "highest_vibration_at_Γ_with_the_longitudinal_shift_in_cm⁻¹": 725}, "structure": {"cell": {"a": 5.31, "b": 7.426, "c": 5.228}, "sites": [["Gd", "4c", 0.0437, 0.25, 0.4898], ["Al", "4a", 0, 0, 0], ["O", "4c", 0.4831, 0.25, 0.5777], ["O", "8d", 0.2123, 0.5413, 0.7127]], "relaxed_in": "PBEsol", "starting_structure": "a measured one from the Crystallography Open Database"}, "notes_on_the_results": {"notes": ["Electronic permittivity ε∞, with the ions held: 4.57 along a, 4.49 along b and 4.64 along c, with a mean of 4.57. Well below the gap and above the vibrations, the mean gives a refractive index of 2.138, and the birefringence is 0.034.", "Born charges in e, as means over directions: Gd +4.11, Al +2.98, O1 −2.37 (principal values −2.67, −2.34 and −2.09), O2 −2.36.", "Static permittivity, with the ions free and the cell held: 20.1 along a, 19.2 along b and 20.5 along c, with a mean of 19.9. Of the 15.3 that the ions add to the mean, 3.39 comes from the vibration at 202 cm⁻¹ (kinetic energy 51% O, 31% Gd and 18% Al), 3.24 from that at 198 cm⁻¹ (54% O, 30% Gd and 16% Al) and 3.15 from that at 204 cm⁻¹ (48% O, 33% Gd and 18% Al). The lowest vibration that adds 0.1 or more is at 126 cm⁻¹ (90% Gd), and adds 0.26. The polar vibrations' mean frequency, weighted by what each adds and taken over inverse squares, is 231 cm⁻¹.", "Optical vibrations at Γ, without the longitudinal shift, run from 95 to 723 cm⁻¹, and number 57. The lowest one's kinetic energy is 95% Gd, and the highest one's 100% O. With the field that a long polar wave brings, the highest frequency in any direction is 725 cm⁻¹, and that vibration's kinetic energy is 65% O and 34% Al."]}, "run_times": {"this_calculation": ["Our DFT code, PBEsol DFPT Γ-point phonons, permittivity and Born charges with their ground state (20 atoms, 54 k-points, 96-point k-mesh for the field's response in a reduced basis, spin-polarised): 6.6 min on 16 vCPUs (AMD EPYC)."]}}